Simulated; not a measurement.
{"material": "amorphous Ge₁₆Sb₁₆Se₆₈", "nominal_atomic_percent": {"Ge": 16.0, "Sb": 16.0, "Se": 68.0}, "how_its_cells_were_made": "A learned potential (a NEP) cooled 6 melts of about 100 atoms (starting temperature 1200 K) at 0.7 K/ps, under 0.3 GPa, and another, PET-MAD, annealed them. VASP, in r²SCAN+rVV10 without spin, then relaxed each glass's atoms and volume at 0 K. The melts were cooled under a load, which was chosen to bring six trial glasses near their measured densities. So fast a quench leaves more disorder than a real glass has, and the composition may really crystallise or unmix.", "cell": "Number 3 of 6. One cell's values scatter about the glass's.", "atoms_in_the_cell": {"Ge": 16, "Sb": 16, "Se": 68}, "structure": {"method": "A learned potential's quench, last relaxed in r²SCAN+rVV10 by our DFT code.", "cubic_cell_side_angstrom": 14.617, "positions_angstrom": {"Ge": [[3.96, 8.6, 12.65], [1.65, 14.15, 11.52], [5.46, 0.2, 7.14], [7.57, 7.59, 5.18], [11.9, 9.56, 7.24], [0.54, 7.45, 13.3], [0.66, 9.58, 5.87], [5.02, 13.95, 10.52], [0.93, 6.46, 1.62], [6.82, 13.85, 13.67], [5.76, 7.58, 10.43], [9.88, 4.48, 0.27], [12.91, 14.44, 11.73], [2.69, 4.06, 7.28], [9.04, 13.83, 2.06], [5.08, 2.79, 4.81]], "Sb": [[5.72, 5.31, 2.79], [7.69, 4.94, 11.99], [10.62, 1.42, 9.06], [13.29, 13.52, 3.31], [0.09, 2.7, 8.94], [1.81, 1.32, 1.49], [2.71, 7.4, 8.37], [9.59, 10.88, 3.59], [2.8, 9.56, 1.61], [13.89, 8.9, 10.22], [9.95, 11.94, 11.51], [12.66, 3.72, 6.14], [12.07, 6.08, 2.22], [6.3, 11.09, 1.33], [8.15, 9.56, 7.87], [2.16, 12.7, 4.15]], "Se": [[11.71, 8.11, 9.12], [3.49, 1.43, 14.05], [8.88, 7.18, 7.13], [2.28, 6.14, 6.18], [0.03, 13.37, 13.01], [9.85, 2.66, 13.31], [10.19, 11.16, 7.4], [3.44, 12.62, 11.68], [6.73, 12.65, 9.47], [14.16, 7.47, 5.67], [7.52, 12.58, 3.47], [5.04, 3.65, 7.01], [4.94, 8.7, 0.19], [2.64, 7.35, 2.97], [9.77, 3.84, 8.51], [3.56, 3.9, 3.38], [7.82, 5.61, 14.52], [8.12, 0.67, 0.47], [13.9, 6.62, 11.52], [12.99, 2.11, 11.39], [5.33, 7.11, 8.18], [9.17, 0.21, 7.19], [7.15, 9.91, 5.49], [8.88, 7.05, 3.26], [10.38, 12.05, 1.32], [0.7, 14.08, 9.27], [8.6, 9.01, 1.97], [1.35, 2.35, 6.48], [7.66, 11.8, 12.82], [4.99, 13.15, 0.4], [10.06, 0.71, 3.57], [2.38, 1.78, 12.0], [13.85, 10.91, 7.27], [13.12, 13.24, 9.67], [12.68, 1.76, 0.95], [10.95, 13.83, 12.96], [11.09, 13.64, 4.83], [14.11, 8.18, 0.74], [14.32, 4.79, 2.71], [0.11, 2.1, 14.39], [1.73, 9.43, 12.64], [12.67, 1.38, 7.39], [0.2, 13.91, 5.35], [1.85, 5.69, 14.16], [1.57, 13.24, 1.66], [4.6, 10.51, 3.22], [5.07, 9.79, 10.95], [7.3, 1.62, 7.6], [11.68, 5.88, 14.29], [10.73, 9.74, 12.68], [10.37, 4.08, 2.55], [7.13, 3.33, 3.79], [8.04, 7.33, 11.01], [12.95, 10.34, 12.27], [5.43, 6.7, 4.98], [4.32, 6.37, 11.92], [6.31, 0.77, 11.94], [13.56, 1.47, 3.12], [0.67, 10.57, 3.66], [3.9, 0.68, 8.93], [10.19, 4.3, 11.63], [13.38, 4.89, 8.3], [2.41, 4.52, 9.54], [4.62, 0.45, 4.92], [5.84, 12.48, 7.3], [11.99, 8.37, 5.18], [2.82, 9.63, 6.72], [10.06, 3.94, 6.19]]}}, "density": {"method": "The volume that VASP's r²SCAN+rVV10 gave after the learned potential's quench.", "known_error": "It was about 4% under the measured density in 32 chalcogenide glasses and films.", "g_per_cm3": 4.51}, "thermal_conductivity": {"method": "Calculated by the harmonic theory of Allen and Feldman, in r²SCAN+rVV10 without spin, by our plane-wave PAW DFT code. That relaxed the cell's atoms again at its volume, to 0.003 eV/Å, and found its force constants by perturbation theory, at 300 eV and Γ. They were interpolated to 4×4×4 wavevectors, with the long-ranged forces of the Born charges. A mode's diffusivity sums its couplings to the others by the heat flux, and we gave that sum's delta function a Gaussian's standard deviation of 0.37 meV, which is four spacings of the lower half of the modes. The modes have Bose–Einstein statistics, and the structure is frozen at every temperature. Anharmonicity, the long free paths of sound waves, any electrons' heat and a film's interfaces are left out.", "known_error": "It usually reads low, and it failed its check on changes. For about 35 chalcogenide glasses and films at room temperature, it gave a median of about 0.75 of the measured value, and 0.6 to 1.15 for eight in ten. Most bulk selenides read about 0.7, as did Ge₂Sb₂Te₅, the best-measured film, while one laboratory's films and two Te-rich glasses mostly read high. It followed the changes among bulk Ge–Ga–Se glasses, but among like tellurides it did worse than assuming none. Other temperatures are unchecked, and many such glasses soften or crystallise below 600 K.", "at_300_k_w_per_m_k": 0.131, "along_x_y_and_z_at_300_k_w_per_m_k": [0.158, 0.111, 0.123], "by_temperature_w_per_m_k": {"100 K": 0.119, "150 K": 0.125, "200 K": 0.128, "250 K": 0.13, "300 K": 0.131, "400 K": 0.131, "500 K": 0.132, "600 K": 0.132}}, "dielectric_response": {"method": "Perturbation theory in r²SCAN+rVV10 by our DFT code, on one shifted k-point, with the ions' part from the harmonic modes at Γ. One soft mode can dominate that part in a cell.", "known_error": "These weren't checked against measurements, and defect levels in a quenched cell's gap can inflate them. In 99 chalcogenide cells the electronic constant was a median 6% above that of a method in VASP, and the static one 9%. In this cell, the program warned that the k-points may be too few for this response.", "electronic_dielectric_constant": 7.24, "static_dielectric_constant": 13.4, "mean_born_charges_e": {"Ge": 2.47, "Sb": 2.56, "Se": -1.18}}, "run_times": ["r²SCAN+rVV10 relaxation, perturbation theory with a field and Allen–Feldman sums in our DFT code (100 atoms): 1,399 s on 16 vCPUs (AMD EPYC)."]}